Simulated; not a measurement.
{"formula": "RaCrS3", "space_group": "P6_3/mmc", "property": "relaxed structure and formation energy", "method": {"name": "r²SCAN", "program": "dft", "known_error": "On magnetic metals in our tests, it missed measured formation enthalpies by 0.08 eV per atom and volumes by 2% on average."}, "notes": ["DFT took every step of the relaxation. No distortion of lower symmetry was looked for, except any that an order of spins or orbitals brings, so the crystal may be unstable against one.", "The values with spin–orbit coupling rest on a further run, with no atom moved and the spins started along c. All the others leave it out.", "The hull is built from a list of measured and predicted phases of these elements, in the same method. Most of those were relaxed by a learned potential and then loosely by DFT, which in a few left the potential's cell as it was.", "In our tests the cohesive energies of 22 transition metals missed by 0.4 eV per atom on average, and a compound carries its elements' errors in proportion.", "The states at the Fermi level are averaged over about 0.1 eV.", "The formation energy is relative to bcc Ra, antiferromagnetic bcc Cr and orthorhombic S₈.", "Nearly all the compounds of Ra from which the hull is built are copies of like elements' compounds, so a missing competing phase is likelier than usual.", "Radium has no stable isotope, so this crystal is radioactive.", "Without a U, r²SCAN can turn an insulating sulfide or selenide with moments into a metal, as r²SCAN did GaV₄S₈ in our tests, though most such metals had no gap in HSE06 either.", "r²SCAN can give a metal moments that are too large, or that the real one lacks, and can choose the wrong order."], "caution": "Some of these results are doubtful; see the notes after them.", "values": {"formation_energy_eV_per_atom": -1.422, "energy_above_hull_meV_per_atom": 55, "cohesive_energy_eV_per_atom": 4.18, "band_gap_eV": 0.0, "states_at_fermi_level_per_eV_per_atom": 0.99, "unenhanced_sommerfeld_coefficient_mJ_per_K2_per_mol_of_atoms": 2.34, "density_g_per_cm3": 5.39, "volume_Å3_per_atom": 23.08, "magnetic_order": "antiferromagnetic", "kind_of_order_is_decided_in_this_method": false, "net_moment_μB_per_formula_unit": 0.0, "formation_energy_with_spin_orbit_eV_per_atom": -1.421, "band_gap_with_spin_orbit_eV": 0.0, "states_at_fermi_level_with_spin_orbit_per_eV_per_atom": 0.96, "dimensions_of_bonding": 3, "is_polar": false, "nearest_neighbours_Å": {"Cr–S": 2.37, "Ra–S": 3.42}, "neighbours": {"Ra": "12 S (6 at 3.42 and 6 at 3.51 Å) [RaS₁₂ anticuboctahedron]", "Cr": "6 S at 2.37 Å and 2 Cr at 2.85 Å [CrS₆ octahedron]", "S": "2 Cr at 2.37 Å (74° apart) and 4 Ra (2 at 3.42 and 2 at 3.51 Å)"}, "lowest_mixture_of_other_formulas": [{"formula": "RaCr4S7", "space_group": "P2_1/c", "share_of_atoms": 0.6, "formation_energy_eV_per_atom": -1.292, "structure_is_by_analogy": true}, {"formula": "RaS2", "space_group": "C2/c", "share_of_atoms": 0.3, "formation_energy_eV_per_atom": -1.582, "structure_is_by_analogy": true}, {"formula": "RaS", "space_group": "Fm-3m", "share_of_atoms": 0.1, "formation_energy_eV_per_atom": -2.269, "structure_is_by_analogy": true}], "energy_above_that_mixture_meV_per_atom": 55}, "structure": {"cell": {"a": 6.841, "c": 5.693}, "sites": [["Ra", "2c", "1/3", "2/3", 0.25], ["Cr", "2a", 0, 0, 0], ["S", "6h", 0.8403, 0.6806, 0.25]], "relaxed_in": "r²SCAN", "before_relaxation": {"source": "a guess, made by putting other elements into another crystal's structure, with its cell estimated from like compounds, by learned potentials and a fit to DFT's volumes", "space_group": "P6_3/mmc", "cell": {"a": 6.846, "c": 5.756}, "sites": [["Ra", "2c", "1/3", "2/3", 0.25], ["Cr", "2a", 0, 0, 0], ["S", "6h", 0.836, 0.672, 0.25]]}}, "notes_on_the_results": {"notes": ["Through its 12 S, Ra shares faces with 8 Ra and 6 Cr, and corners with 6 Ra and 6 Cr. Through its 6 S, Cr shares faces with 6 Ra and 2 Cr, and corners with 6 Ra.", "No other structure of this formula was found to lie lower.", "The relaxed crystal is itself among the listed phases, one built by analogy.", "The magnetic order is undecided, since the lowest states are too close to rank with confidence.", "The pattern of the opposed spins is in doubt, since the order that was lowest in rougher runs seems to lack a change of structure by which the ground state gained.", "In its magnetic order, a distortion shifts atoms by up to 0.06 Å, which is averaged out in the structure that is given. Before that averaging, Cr has 6 S (3 at 2.34 and 3 at 2.40 Å)."]}, "run_times": {"relaxation_and_ground_state": ["r²SCAN single point, 14 runs: from 13 s (10 atoms, 175 k-points, light settings) to 84 s (10 atoms, 441 k-points, spin-polarised) on 4 vCPUs (Intel Xeon), summing to 11 min.", "r²SCAN single point, 13 runs (spin-polarised): from 17 s (10 atoms, 441 k-points) to 3.7 min (20 atoms, 384 k-points) on 16 vCPUs (Intel Xeon), summing to 12 min.", "r²SCAN relaxation, 6 runs (spin-polarised): from 62 s (10 atoms, 252 k-points, 5 steps) to 15 min (20 atoms, 96 k-points, 9 steps) on 16 vCPUs (Intel Xeon), summing to 38 min.", "r²SCAN single point with band energies (20 atoms, 384 k-points, bands at 64 k-points, spin-polarised): 2.6 min on 16 vCPUs (Intel Xeon).", "r²SCAN single point with density of states (20 atoms, 75 k-points, 600-point k-mesh for the density of states, spin-polarised): 89 s on 16 vCPUs (Intel Xeon).", "r²SCAN+SOC single point with density of states (20 atoms, 75 k-points, 600-point k-mesh for the density of states): 14 min on 16 vCPUs (Intel Xeon).", "Together these used 19 vCPU-hours."]}}